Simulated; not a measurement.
{"title": "Diffusion of Mo through Au, by vacancies", "series": ["Guests in Au, on the host's site", "Mo in elemental metals, on the host's site"], "method": "Plane-wave PAW DFT in our DFT code, in a neutral periodic cell of the ideal crystal, of fixed size, at 0 K, with no zero-point energy or spin–orbit coupling. The learned potential PET-MAD-S 1.6 proposed starting structures, and gives none of the values. r²SCAN relaxed them with quicker settings: a 2×2×2 k-mesh, a smearing of 0.2 eV, coarser grids, larger cores for a host's late metals, and plane waves that fade out around 390 eV. r²SCAN's energies are single points at those structures, on a 6×6×6 mesh (interpolated from a coarser one) with that cutoff at 450 eV and a search for lower electronic and magnetic states, and are extrapolated from a smearing of 0.1 eV to none. PBEsol, RPBE and optB86b-vdW gave single points on the coarse mesh, with spin only where r²SCAN has moments and with those structures stretched to each one's own lattice, and take r²SCAN's correction for the mesh.", "search": "The potential found 4 forms and tried 34 paths between them. r²SCAN then made 5 relaxations, screened the saddles that could matter by single points, and made 3 climbing-image elastic bands, from bent starts. No saddle's vibrations were calculated. The search allows one vacancy, within 5.3 Å of the guest, and at most one host atom on a wrong site, so it leaves out clusters of vacancies. This is diffusion through the perfect lattice, while in a real film grain boundaries are often much faster.", "definitions": "The migration barrier is the highest saddle of the lowest path found on which the guest can travel without end, over the defect's lowest form. The pair has to travel as a whole, so the vacancy must also get round the guest, or leave it and come back. A binding energy is positive where the two attract. The activation energies are the highest saddle over the lone guest on its site, with and without the cost of making the vacancy, and hold at low temperature while few guests are paired. But where a vacancy costs less than the binding energy, most guests on these sites are paired in equilibrium, so the one with equilibrium vacancies counts from the pair, and equals the migration barrier. Clusters aren't allowed for. A guest that prefers another sort of site has to pay that difference too. A removed host atom joins the host. A relaxation volume is by how much the defect would swell a free crystal, and directions are on the conventional cell's three axes.", "known_errors": "Against measurements, the main method's activation energies were 7% off on average (0.23 eV, and at worst 32% too low, for Pt in Pt) for self-diffusion in 9 metals, and 6% off on average (0.22 eV, and at worst 17% too high, for Al in Zr) for 14 solutes in Ni, W, Ti and Zr. Differences between guests in one host were off by 0.28 eV, which is 74% of their mean size, and 10 of the 11 over 0.3 eV had the right sign. That misses our mark for the differences. The barrier wasn't checked apart from the other terms. In tests, a final mesh 1.6 times as dense moved 9 barriers by 0.01 eV on average (0.4% of their size, and 0.03 eV at most), and 21 vacancies' formation energies by 0.03 eV on average (1.4% of their size, and 0.13 eV at most). Cells of twice the size moved 14 barriers by 0.09 eV on average (3.0% of their size, and 0.39 eV at most), and 12 vacancies' formation energies by 0.07 eV on average (2.3% of their size, and 0.29 eV at most). VASP in our DFT code's place moved 7 barriers by 0.01 eV on average (0.3% of their size, and 0.02 eV at most), and 4 vacancies' formation energies by 0.01 eV on average (0.3% of their size, and 0.02 eV at most). The search can miss a lower path or form. Of 53 routes that a test searched again, twice as hard and with other potentials, 4 ended with a saddle or a resting form over 0.1 eV lower, and 2 with one that much higher, by up to 23% of the barrier. Binding energies are less sure in proportion. The denser mesh moved 7 of them by 0.03 eV on average (9% of their size, and 0.06 eV at most), and the larger cells moved 10 by 0.04 eV (10%, and 0.14 eV at most).", "host": {"name": "Au", "structure": "face-centred cubic", "space_group": "Fm-3m (225)", "r²SCAN lattice constants, Å": [4.125, 4.125, 4.125], "r²SCAN bulk modulus, GPa": 154, "supercell": "108 sites, at least 12.37 Å from their images"}, "values": {"migration barrier, eV": {"r²SCAN": 1.16, "PBEsol": 1.59, "RPBE": 1.22, "optB86b-vdW": 1.44}, "vacancy's formation energy, eV": {"r²SCAN": 0.43, "PBEsol": 0.66, "RPBE": 0.29, "optB86b-vdW": 0.61}, "activation energy with equilibrium vacancies, eV": {"r²SCAN": 1.55, "PBEsol": 2.22, "RPBE": 1.46, "optB86b-vdW": 2.02}, "binding energy of the lowest pair, eV": {"r²SCAN": 0.04, "PBEsol": 0.03, "RPBE": 0.05, "optB86b-vdW": 0.03}, "activation energy at a fixed concentration of vacancies, eV": {"r²SCAN": 1.11, "PBEsol": 1.57, "RPBE": 1.17, "optB86b-vdW": 1.41}, "r²SCAN binding energy of a pair 5.05 Å apart, eV": 0.0, "the path's highest hop that moves the guest": {"in which": "the guest moves 2.9 Å", "its top over the lowest pair, eV": {"r²SCAN": 1.16, "PBEsol": 1.59, "RPBE": 1.22, "optB86b-vdW": 1.44}}, "directions": "That barrier is for travel in all three dimensions.", "agreement": "r²SCAN, PBEsol, RPBE and optB86b-vdW put the migration barrier from 1.16 to 1.59 eV, a spread of 37% of r²SCAN's value."}, "rates": {"about": "Each is log₁₀ of a rate in s⁻¹, as ν exp(−E/kT) with that functional's energy. ν is 2.4 THz, the frequency in a sine-shaped well of the limiting hop's r²SCAN height, length and mass. That leaves out the entropy and the number of equivalent hops, which can add two or more decades, and an error of 0.1 eV is 0.75 decades at 400 °C.", "one pair's passages over the highest saddle": {"100 °C": {"r²SCAN": -3.2, "PBEsol": -9.1, "RPBE": -4.1, "optB86b-vdW": -7.1}, "400 °C": {"r²SCAN": 3.7, "PBEsol": 0.5, "RPBE": 3.3, "optB86b-vdW": 1.6}, "800 °C": {"r²SCAN": 7.0, "PBEsol": 4.9, "RPBE": 6.7, "optB86b-vdW": 5.6}}, "one guest atom's, with equilibrium vacancies": {"100 °C": {"r²SCAN": -8.5, "PBEsol": -17.7, "RPBE": -7.3, "optB86b-vdW": -15.0}, "400 °C": {"r²SCAN": 0.8, "PBEsol": -4.3, "RPBE": 1.5, "optB86b-vdW": -2.8}, "800 °C": {"r²SCAN": 5.1, "PBEsol": 1.9, "RPBE": 5.5, "optB86b-vdW": 2.9}}}, "the lowest form, in r²SCAN": {"form": "The guest is on a site of Au, 0.03 Å from its centre. Empty site: Au (4.1 Å from the guest).", "guest's nearest atoms' distances, Å": {"Au": [2.87, 2.87, 2.87, 2.87, 2.88, 2.88, 2.88, 2.88, 2.9, 2.9, 2.9, 2.9]}, "guest's Bader charge, e": 1.1, "guest's Bader volume, Å³": 14.3, "guest's moment, μB": 2.44, "relaxation volume, Å³": -6.3, "guest's moment in the other methods, μB": {"PBEsol": 1.07, "RPBE": 1.96, "optB86b-vdW": 1.35}, "atoms around the guest (x y z from it, Å)": "Au 2.00 -2.05 0.00; Au -2.01 -2.05 0.00; Au 0.00 -2.05 -2.01; Au 0.00 -2.05 2.01; Au -2.04 0.01 2.04; Au 2.04 0.01 2.04; Au -2.04 0.01 -2.04; Au 2.04 0.01 -2.04; Au 0.00 2.06 -2.04; Au 2.04 2.06 0.00; Au 0.00 2.06 2.04; Au -2.04 2.06 0.00"}, "the highest saddle, in r²SCAN": {"on a hop in which": "the guest moves 2.9 Å", "guest's nearest atoms' distances, Å": {"Au": [2.71, 2.71, 2.71, 2.71, 3.04, 3.04, 3.05, 3.05]}, "guest's Bader charge, e": 1.02, "guest's Bader volume, Å³": 17.9, "guest's moment, μB": 3.1, "relaxation volume, Å³": -2.5, "atoms around the guest (x y z from it, Å)": "Au -1.05 1.06 -2.26; Au 1.05 -1.05 -2.27; Au -1.05 1.06 2.26; Au 1.05 -1.05 2.27; Au 0.91 -2.90 0.00; Au 2.90 -0.91 0.00; Au -2.91 0.92 0.00; Au -0.91 2.91 0.00"}, "path": {"about": "Energies here are r²SCAN's with the quicker settings, over form A, which is the lowest with the final ones. These hops can be repeated without end, and each round advances the guest by 2.06 Å along [1 0 0] on average.", "forms": {"A": {"energy, eV": 0.0, "form": "The guest is on a site of Au, 0.03 Å from its centre. Empty site: Au (4.1 Å from the guest)."}, "B": {"energy, eV": 0.22, "form": "The guest is on a site of Au, 0.01 Å from its centre. Empty site: Au (2.9 Å from the guest)."}}, "hops": [{"from": "A", "to": "B", "in which": "an atom of Au moves 2.82 Å", "top, eV": 0.59}, {"from": "B", "to": "B", "in which": "the guest moves 2.9 Å", "top, eV": 1.21}, {"from": "B", "to": "A", "in which": "an atom of Au moves 2.82 Å", "top, eV": 0.59}]}, "run_times": ["r²SCAN relaxation of the perfect supercell, in our DFT code (108 atoms): 112 s on 16 vCPUs (AMD EPYC).", "r²SCAN single points at the full cutoff, on the fine mesh with a search for lower electronic states, and on the coarse mesh, in our DFT code, 6 runs (107 to 108 atoms): 35 to 64 s each on one H100.", "single points in PBEsol, RPBE, optB86b-vdW, in our DFT code, 4 runs (107 to 108 atoms): 10 to 82 s each on one H100.", "relaxations of a reference crystal or molecule in each functional, in our DFT code, 4 runs (1 atoms): 5 to 14 s each on 8 vCPUs (AMD EPYC, Intel Xeon).", "a search for forms and paths with the learned potential PET-MAD-S 1.6, which only proposes structures (107 atoms): 895 s on 8 vCPUs (AMD EPYC).", "a stretch of the search for the lowest path, which is many r²SCAN relaxations and elastic bands, in our DFT code (107 atoms): 192 s on one H100.", "a search for single sites' forms with the learned potential PET-MAD-S 1.6, which only proposes structures, 2 runs (107 to 108 atoms): 69 to 205 s each on 4 vCPUs (Intel Xeon).", "r²SCAN relaxations of one site, in our DFT code, 2 runs (107 to 108 atoms): 84 to 463 s each on 8 vCPUs (AMD EPYC)."]}